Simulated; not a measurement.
{"title": "In dissolved in V₂N", "series": ["Guests in V₂N, between the sites", "Guests in V₂N, on the N site", "Guests in V₂N, on the V site", "In in conducting nitrides, between the sites", "In in conducting nitrides, on a metal's site", "In in conducting nitrides, on a non-metal's site"], "method": "Plane-wave PAW DFT in our DFT code, in a neutral periodic cell of the ideal crystal, of fixed size, at 0 K, with no zero-point energy or spin–orbit coupling. The learned potential PET-MAD-S 1.6 proposed starting structures, and gives none of the values. r²SCAN relaxed them with quicker settings: a 2×2×2 k-mesh, a smearing of 0.2 eV, coarser grids, larger cores for a host's late metals, and plane waves that fade out around 390 eV. r²SCAN's energies are single points at those structures, on a 6×6×6 mesh (interpolated from a coarser one) with that cutoff at 510 eV and a search for lower electronic and magnetic states, and are extrapolated from a smearing of 0.1 eV to none. PBEsol, RPBE and optB86b-vdW gave single points on the coarse mesh, with spin only where r²SCAN has moments and with those structures stretched to each one's own lattice, and take r²SCAN's correction for the mesh.", "definitions": "A solution energy is that of putting one guest atom in the crystal, and is positive where that costs energy. The guest comes from body-centred tetragonal In. A removed host atom goes to a reservoir at either of two limits. Each is where the host meets that pure element (body-centred cubic V; N₂ gas) or, if that comes first, where the other element's vacancies cost nothing. Each method has its own limits, which are named as in r²SCAN. These are outer bounds, which ignore antisites, the host's other compounds and any that the guest would form. A relaxation volume is by how much the defect would swell the crystal at a fixed shape (which the bulk modulus also assumes), from the cell's pressure. The strain energy is roughly what that swelling would take off the solution energy, and hasn't been taken off. A route's highest saddle includes the making of any vacancy, and so is its activation energy in equilibrium, along its easiest direction. Routes and sites that aren't listed aren't compared, and may be lower.", "known_errors": "These solution energies haven't been checked against measurements. Interstitials' barriers in compounds haven't been checked against measurements. In compounds, activation energies were on average 51% off the measured ones, and 9 of 10 were too high. That misses our mark for the values. In tests, a final mesh 1.6 times as dense moved 9 solution energies by 0.03 eV on average (0.9% of their size, and 0.06 eV at most). Cells of twice the size moved 15 solution energies by 0.05 eV on average (1.4% of their size, and 0.19 eV at most). VASP in our DFT code's place moved 9 solution energies by 0.01 eV on average (0.3% of their size, and 0.03 eV at most).", "doubts": ["Some of these results are doubtful; see the notes after them."], "host": {"name": "V₂N", "structure": "ε-Fe₂N type, a hexagonal metal with half its octahedral holes filled", "space_group": "P-31m (162)", "r²SCAN lattice constants, Å": [4.876, 4.876, 4.515], "r²SCAN bulk modulus, GPa": 287, "supercell": "108 sites, at least 10.75 Å from their images", "formation energy, eV per atom": {"r²SCAN": -1.1, "PBEsol": -1.12, "RPBE": -0.85, "optB86b-vdW": -1.1}, "r²SCAN mean Bader charges, e": {"V": 0.89, "N": -1.79}, "r²SCAN chemical potentials, in eV from the pure elements'": {"V-rich": {"V": 0.0, "N": -3.29}, "N-rich": {"V": -1.64, "N": 0.0}}}, "sites": {"on the V site": {"solution energy, eV": {"against pure V": {"r²SCAN": 4.21, "PBEsol": 4.24, "RPBE": 4.16, "optB86b-vdW": 4.22}, "V-rich": {"r²SCAN": 4.21, "PBEsol": 4.24, "RPBE": 4.16, "optB86b-vdW": 4.22}, "N-rich": {"r²SCAN": 2.57, "PBEsol": 2.55, "RPBE": 2.89, "optB86b-vdW": 2.58}}, "agreement": "r²SCAN, PBEsol, RPBE and optB86b-vdW put its value against pure V from 4.16 to 4.24 eV, a spread of 2% of r²SCAN's value.", "in r²SCAN": {"guest's nearest atoms' distances, Å": {"N": [2.2, 2.22, 2.22], "V": [2.71, 2.71, 2.71, 2.82, 2.82, 2.84, 2.84]}, "guest's Bader charge, e": 0.35, "guest's Bader volume, Å³": 15.4, "guest's moment, μB": 0.0, "relaxation volume, Å³": 8.2, "those distances in the perfect crystal, Å": {"N": [1.98, 1.98, 1.98]}, "guest's distance from the site, Å": 0.13, "largest move of a host atom, Å": 0.27, "strain energy of the fixed cell, eV": 0.05, "atoms around the guest (x y z from it, Å)": "N -0.94 1.63 1.14; N 1.74 0.01 -1.39; N -0.88 -1.50 -1.39; V 0.82 -1.42 2.16; V -1.67 0.06 2.13; V 0.78 1.48 2.13; V -0.04 -2.82 -0.15; V 2.46 -1.37 -0.15; V 2.44 1.44 -0.17; V -2.47 -1.40 -0.17; V -2.50 1.45 -0.08; V -0.01 2.89 -0.08; V 0.81 -1.41 -2.44; V -1.64 -0.03 -2.45; V 0.85 1.41 -2.45; N 1.61 -2.78 0.97"}}, "on the N site": {"solution energy, eV": {"against pure N": {"r²SCAN": 9.52, "PBEsol": 9.73, "RPBE": 8.83, "optB86b-vdW": 9.47}, "V-rich": {"r²SCAN": 6.24, "PBEsol": 6.35, "RPBE": 6.28, "optB86b-vdW": 6.19}, "N-rich": {"r²SCAN": 9.52, "PBEsol": 9.73, "RPBE": 8.83, "optB86b-vdW": 9.47}}, "agreement": "r²SCAN, PBEsol, RPBE and optB86b-vdW put its value against pure N from 8.83 to 9.73 eV, a spread of 9% of r²SCAN's value.", "in r²SCAN": {"guest's nearest atoms' distances, Å": {"V": [2.35, 2.35, 2.35, 2.72, 2.72, 2.72, 2.86, 2.86, 2.86]}, "guest's Bader charge, e": -0.91, "guest's Bader volume, Å³": 19.0, "guest's moment, μB": 0.0, "relaxation volume, Å³": 18.3, "those distances in the perfect crystal, Å": {"V": [1.98, 1.98, 1.98, 1.98, 1.98, 1.98]}, "guest's distance from the site, Å": 1.05, "largest move of a host atom, Å": 0.72, "strain energy of the fixed cell, eV": 0.27, "atoms around the guest (x y z from it, Å)": "V 1.17 -2.03 0.08; V 1.17 2.03 0.08; V -2.35 0.00 0.08; V 1.65 0.00 2.16; V -0.83 -1.43 2.16; V -0.83 1.43 2.16; V 1.67 0.00 -2.32; V -0.83 -1.44 -2.32; V -0.83 1.45 -2.32; N 2.51 -1.46 -1.23; N 2.51 1.46 -1.23; N 0.01 -2.90 -1.23; N -2.52 -1.44 -1.23; N -2.52 1.45 -1.23; N 0.01 2.90 -1.23; V 3.20 0.00 -0.06; V -1.60 -2.77 -0.06; V -1.60 2.77 -0.06; N 0.00 0.00 -3.42", "each Wyckoff site's energy over the lowest, with the quicker settings, eV": [["1a", 0.0], ["2d", 0.22]]}}, "added, as an interstitial": {"solution energy, eV": {"r²SCAN": 7.55, "PBEsol": 7.63, "RPBE": 7.5, "optB86b-vdW": 7.4}, "agreement": "r²SCAN, PBEsol, RPBE and optB86b-vdW put it from 7.40 to 7.63 eV, a spread of 3% of r²SCAN's value.", "in r²SCAN": {"form": "The guest lies off the sites, 0.96 Å from the nearest. Empty or shared sites: N (1.0 Å from the guest), V (1.6 Å from the guest), V (1.6 Å from the guest), V (1.6 Å from the guest). An atom of V (2.4 Å from the guest) lies off the sites, 1.93 Å from an atom of N. An atom of V (2.4 Å from the guest) lies off the sites, 1.93 Å from an atom of N. An atom of V (2.4 Å from the guest) lies off the sites, 1.93 Å from an atom of N. An atom of N (3.1 Å from the guest) lies off the sites, 1.96 Å from an atom of V.", "guest's nearest atoms' distances, Å": {"V": [2.37, 2.37, 2.37, 2.67, 2.67, 2.67, 2.88, 2.88, 2.88]}, "guest's Bader charge, e": -0.78, "guest's Bader volume, Å³": 18.8, "guest's moment, μB": 0.0, "relaxation volume, Å³": 24.0, "atoms around the guest (x y z from it, Å)": "V 2.31 -0.29 -0.45; V -0.90 2.15 -0.44; V -1.41 -1.86 -0.45; V -1.68 -0.03 2.08; V 0.86 -1.44 2.08; V 0.82 1.47 2.08; V -1.62 0.02 -2.38; V 0.79 -1.42 -2.38; V 0.83 1.40 -2.38; N 0.00 0.00 3.08; N -2.57 -1.45 1.05; N 2.54 -1.50 1.05; N 0.03 2.95 1.05; N -2.50 1.46 -1.32; N 2.51 1.44 -1.32; N -0.01 -2.90 -1.32; V -3.25 0.02 -0.16; V 1.61 -2.83 -0.16; V 1.65 2.80 -0.16", "strain energy of the fixed cell, eV": 0.46}}}, "compared": {"V-rich": {"lowest of these sites": {"r²SCAN": "V site", "PBEsol": "V site", "RPBE": "V site", "optB86b-vdW": "V site"}, "each route's highest saddle over the guest on its lowest site, eV": {"as an interstitial": {"r²SCAN": 5.73, "PBEsol": 5.48, "RPBE": 5.54, "optB86b-vdW": 5.25}, "by V vacancies": {"r²SCAN": 4.98, "PBEsol": 5.34, "RPBE": 4.65, "optB86b-vdW": 5.1}}, "lowest of these routes": {"r²SCAN": "by V vacancies", "PBEsol": "by V vacancies", "RPBE": "by V vacancies", "optB86b-vdW": "by V vacancies"}}, "N-rich": {"lowest of these sites": {"r²SCAN": "V site", "PBEsol": "V site", "RPBE": "V site", "optB86b-vdW": "V site"}, "each route's highest saddle over the guest on its lowest site, eV": {"as an interstitial": {"r²SCAN": 7.37, "PBEsol": 7.16, "RPBE": 6.82, "optB86b-vdW": 6.89}, "by V vacancies": {"r²SCAN": 3.33, "PBEsol": 3.66, "RPBE": 3.37, "optB86b-vdW": 3.45}}, "lowest of these routes": {"r²SCAN": "by V vacancies", "PBEsol": "by V vacancies", "RPBE": "by V vacancies", "optB86b-vdW": "by V vacancies"}}}, "notes_on_the_results": {"doubts": ["The route by V vacancies has doubts, which its own record lists."]}, "run_times": ["r²SCAN relaxation of the perfect supercell, in our DFT code (108 atoms): 55 s on 16 vCPUs (AMD EPYC).", "r²SCAN single points at the full cutoff, on the fine mesh with a search for lower electronic states, and on the coarse mesh, in our DFT code (108 atoms): 657 s on 16 vCPUs (AMD EPYC).", "single points in PBEsol, RPBE, optB86b-vdW, in our DFT code (108 atoms): 103 s on 8 vCPUs (AMD EPYC).", "relaxations of a reference crystal or molecule in each functional, in our DFT code, 8 runs (1 to 9 atoms): 8 to 49 s each on 8 vCPUs (AMD EPYC).", "a search for single sites' forms with the learned potential PET-MAD-S 1.6, which only proposes structures, 2 runs (108 atoms): 78 to 215 s each on 4 vCPUs (Intel Xeon).", "r²SCAN relaxations of one site, in our DFT code, 2 runs (108 atoms): 90 to 594 s each on 8 vCPUs (AMD EPYC 9755).", "r²SCAN single points at the full cutoff, on the fine mesh with a search for lower electronic states, and on the coarse mesh, in our DFT code, 8 runs (108 to 109 atoms): 36 to 58 s each on one H100.", "single points in PBEsol, RPBE, optB86b-vdW, in our DFT code, 3 runs (108 to 109 atoms): 10 to 48 s each on one H100.", "a search for forms and paths with the learned potential PET-MAD-S 1.6, which only proposes structures (109 atoms): 2,522 s on 8 vCPUs (AMD EPYC).", "a stretch of the search for the lowest path, which is many r²SCAN relaxations and elastic bands, in our DFT code (109 atoms): 548 s on one H100."]}